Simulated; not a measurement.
{"material": "amorphous SiO₂/largely crystalline HfO₂ with an oxide layer of 75% Ta and 25% P", "family": "dipole layers between amorphous silica and largely crystalline hafnia", "design": {"dopant": "Ta", "codopant": "P", "share": 25}, "added_cations_1e14_per_cm2": {"P": 1.81, "Ta": 5.44}, "method": "Learned potentials made this structure. NEP89 quenched the two films, and PET-MAD relaxed them, and then, with every mass set to 25 u, melted the middle of the stack at 5000 K, held it at 3200 K for 4.5 ps, cooled it to 1400 K in 9 ps and then to 100 K, and relaxed it. r²SCAN at 500 eV (PAW, Γ point, dipole correction) then relaxed it for up to 12 steps, towards 0.12 eV/Å. Atoms tagged 0 stayed where the potentials put them, and those tagged 2 moved as one body. The undoped stacks' and crystalline oxides' values were calculated beforehand in the DFT code, with the same PAW files. A threshold shift is the vacuum step of a blank, which is the same stack with a layer of HfO₂, less this stack's. In trials with P alone, no chain of bonds joined the silica to the hafnia in 3 of 16 cells. The shift of such a cell is that of two separate faces with the oxide between them, and not of a bonded gate stack.", "check_against_measurements": "This method missed its check: for six elements, differences between mean shifts were 0.32 V off, where 0.25 was allowed and predicting no change gives 0.44. That supports a large change's direction, and not its size. The other quantities are unchecked.", "limits": "There is no silicon channel, gate metal or fixed charge, and the layer was put at the interface by hand. The potentials have no explicit long-range electrostatics. PET-MAD's energies favour large dipoles more than r²SCAN's do, so it probably exaggerates differences between layers. The slab's free faces can set its gap. The melt's height is fixed by an assumed volume for each oxide, which the added thickness mostly repeats.", "note": "This is one small glass. Its step scatters from glass to glass by 0.6 to 1.2 V, depending on the layer, so only the mean of many is a prediction. A state's shares are as the DFT code divides it among the atoms, and another division would give other shares.", "zero_of_the_shifts": "The blank only adds HfO₂ to HfO₂, which should shift nothing, yet its vacuum step lies 0.26 ± 0.05 V from that of the stack with no layer, for an unknown cause. So the zero of these shifts is unsure by about that much, and those from the blank were mostly more negative than the measured ones. This layer's mean shift is negative from the blank and positive from the stack with no layer, so the calculation doesn't show which way it moves a threshold.", "threshold_shift_of_all_cells_V": {"mean": -0.209, "standard_error": 0.077, "cells": 125, "mean_from_the_stack_with_no_layer": 0.042}, "r2SCAN": {"vacuum_step_hafnia_less_silica_eV": -0.747, "slab_gap_eV": 3.326, "highest_filled_state_shares": {"O": 0.96, "Si": 0.0, "Hf": 0.04, "Ta": 0.0, "P": 0.0}, "lowest_empty_state_shares": {"O": 0.32, "Si": 0.01, "Hf": 0.03, "Ta": 0.63, "P": 0.01}, "threshold_shift_V": -0.001, "largest_force_left_eV_per_angstrom": 0.111, "dopants": {"P": {"effective_coordination_number": 3.94, "oxygen_bond_angstrom": 1.54, "share_of_its_oxygens_on_Si": 0.38, "share_of_its_oxygens_on_Hf": 0.12}, "Ta": {"effective_coordination_number": 4.77, "oxygen_bond_angstrom": 1.929, "share_of_its_oxygens_on_Si": 0.14, "share_of_its_oxygens_on_Hf": 0.64}}, "Si_O_Si_bridges": 42, "oxygens_on_one_Si": 12, "O_O_bonds": 0}, "structure_from_the_learned_potentials": {"cell_angstrom": [10.5, 10.5, 30.0], "elements": "O Si Si O Si Si O O O O O O O O Si Si O Si O O Si O Si O O O O O O O O O Si Si Si Si O Si O O O O O O O O O Si Si Si O O Si O Si Si Si O O Si O Si O O O O O O O O Si O O O O Hf O Hf Hf O O Hf O O Hf O O O O O O O O O Hf O O O O Hf Hf O Hf Hf Hf O O Hf O Hf O O Hf Hf Hf O Hf O Hf Hf O Hf O O O O O O O O O O O O Hf O O Hf O O Hf Hf O O O Ta O Ta O O Ta O O O O O O O O O P O O O P O Ta Ta O Ta O O", "tags": "0011110101001001111010101000011110000011100111111000010001011110000010012121122121112112222211121212122112222122222112121111111221211112222112121111111111111111111111111111", "positions_angstrom": [[3.792, 8.636, 7.823], [7.759, 6.128, 6.09], [9.769, 1.186, 9.654], [7.468, 9.123, 11.321], [10.419, 8.798, 9.058], [1.602, 10.197, 10.941], [2.529, 9.743, 5.894], [4.173, 5.0, 10.014], [0.84, 8.974, 7.697], [9.633, 7.378, 9.138], [9.82, 1.981, 8.226], [0.315, 0.647, 6.206], [0.584, 0.959, 10.612], [5.934, 2.507, 5.8], [5.158, 8.145, 8.564], [5.164, 1.471, 12.147], [7.417, 4.215, 11.954], [3.143, 1.338, 9.195], [4.021, 0.678, 13.044], [5.305, 6.587, 8.182], [6.109, 3.757, 16.604], [7.894, 6.068, 7.701], [3.498, 3.822, 10.929], [7.062, 10.428, 5.754], [2.622, 4.631, 12.021], [6.581, 5.103, 5.642], [7.075, 1.338, 7.952], [5.059, 8.904, 5.517], [7.426, 7.683, 5.681], [5.232, 8.307, 10.157], [1.033, 8.872, 10.232], [5.802, 0.91, 10.709], [7.936, 3.575, 10.488], [0.003, 4.905, 6.229], [1.467, 10.311, 6.979], [2.9, 5.617, 6.023], [6.392, 8.9, 7.822], [5.436, 4.038, 6.107], [4.546, 2.933, 11.787], [8.698, 5.865, 13.264], [6.589, 3.137, 9.711], [0.161, 3.307, 6.076], [8.515, 2.015, 5.903], [1.454, 1.284, 13.96], [10.448, 0.738, 16.396], [8.82, 2.198, 10.559], [2.798, 2.798, 9.852], [7.019, 1.52, 14.607], [6.064, 1.655, 9.231], [7.073, 1.446, 6.333], [10.377, 5.223, 7.828], [4.625, 1.343, 8.531], [3.629, 8.592, 6.187], [8.75, 4.829, 9.853], [6.535, 8.962, 6.183], [9.963, 1.967, 6.606], [4.356, 5.309, 8.447], [2.64, 9.707, 15.011], [9.2, 5.596, 5.508], [2.588, 0.157, 13.667], [3.036, 0.209, 10.359], [6.191, 8.103, 11.423], [9.42, 10.112, 9.247], [1.372, 5.433, 5.555], [4.016, 4.548, 5.436], [2.956, 5.472, 7.649], [5.168, 4.098, 7.723], [2.117, 0.875, 8.052], [6.193, 2.572, 15.528], [3.246, 7.139, 5.615], [9.157, 5.873, 8.681], [6.445, 1.627, 13.099], [4.345, 7.41, 24.564], [7.817, 8.823, 20.948], [0.847, 10.224, 24.519], [4.188, 2.533, 19.056], [7.488, 3.839, 20.767], [0.847, 3.604, 23.029], [4.347, 8.856, 23.042], [4.823, 8.839, 16.037], [6.099, 5.019, 22.547], [2.65, 5.465, 20.474], [7.448, 4.62, 16.567], [4.64, 1.052, 17.491], [4.346, 3.603, 23.031], [9.233, 6.486, 18.702], [3.612, 4.676, 18.823], [6.099, 10.269, 22.558], [0.846, 4.969, 24.504], [7.844, 10.223, 24.518], [7.849, 4.97, 24.504], [2.597, 5.018, 22.548], [1.207, 3.813, 20.63], [10.116, 9.093, 14.734], [2.571, 10.018, 20.211], [7.844, 2.166, 24.56], [4.316, 6.436, 20.892], [7.844, 7.41, 24.563], [4.444, 3.68, 20.849], [6.096, 6.265, 24.134], [10.145, 0.568, 14.393], [4.345, 2.164, 24.562], [0.847, 8.857, 23.044], [0.465, 6.65, 17.931], [7.742, 6.354, 17.426], [2.597, 2.489, 22.747], [9.597, 7.743, 22.752], [7.846, 8.856, 23.043], [9.595, 10.269, 22.562], [6.23, 10.03, 20.408], [6.096, 7.742, 22.751], [2.596, 10.27, 22.56], [9.596, 6.264, 24.134], [9.595, 1.022, 24.143], [2.596, 6.265, 24.134], [0.93, 8.43, 16.979], [7.511, 2.468, 19.411], [0.846, 2.166, 24.559], [0.944, 2.766, 19.02], [6.096, 1.018, 24.141], [9.251, 9.367, 18.478], [9.54, 9.742, 20.452], [2.545, 2.751, 17.665], [0.302, 0.743, 19.339], [1.541, 6.781, 19.59], [6.199, 9.308, 18.526], [8.175, 0.75, 20.209], [9.596, 2.49, 22.749], [4.35, 10.222, 24.516], [0.98, 4.662, 17.804], [4.348, 4.969, 24.504], [2.696, 1.473, 19.91], [6.885, 7.361, 15.913], [5.726, 1.418, 19.937], [2.562, 5.634, 13.722], [9.597, 5.018, 22.547], [6.095, 2.49, 22.748], [7.845, 3.605, 23.03], [2.597, 7.744, 22.752], [4.346, 9.364, 20.844], [5.785, 5.232, 20.468], [2.596, 1.02, 24.142], [6.448, 6.114, 18.863], [0.846, 7.41, 24.563], [2.237, 4.377, 15.141], [2.709, 8.594, 16.632], [9.652, 8.105, 12.244], [5.654, 7.707, 14.575], [0.949, 6.694, 13.851], [1.862, 9.787, 12.477], [2.813, 4.609, 16.947], [7.526, 0.932, 17.53], [9.583, 6.608, 16.033], [6.935, 6.608, 11.446], [6.025, 3.284, 18.204], [4.002, 6.809, 14.471], [6.617, 0.045, 15.201], [6.236, 5.815, 13.657], [8.599, 1.791, 14.661], [5.368, 8.396, 12.764], [8.509, 9.058, 12.495], [0.905, 9.109, 20.905], [4.661, 4.45, 16.383], [9.399, 2.607, 18.507], [7.341, 5.626, 12.629], [7.779, 8.364, 13.719], [9.743, 7.321, 14.303], [9.403, 0.628, 17.868], [3.005, 9.397, 18.275], [5.864, 10.332, 17.001], [8.97, 10.48, 12.738], [2.698, 6.619, 16.884]]}, "structure_after_r2SCAN": {"cell_angstrom": [10.5, 10.5, 30.0], "elements": "O Si Si O Si Si O O O O O O O O Si Si O Si O O Si O Si O O O O O O O O O Si Si Si Si O Si O O O O O O O O O Si Si Si O O Si O Si Si Si O O Si O Si O O O O O O O O Si O O O O Hf O Hf Hf O O Hf O O Hf O O O O O O O O O Hf O O O O Hf Hf O Hf Hf Hf O O Hf O Hf O O Hf Hf Hf O Hf O Hf Hf O Hf O O O O O O O O O O O O Hf O O Hf O O Hf Hf O O O Ta O Ta O O Ta O O O O O O O O O P O O O P O Ta Ta O Ta O O", "tags": "0011110101001001111010101000011110000011100111111000010001011110000010012121122121112112222211121212122112222122222112121111111221211112222112121111111111111111111111111111", "positions_angstrom": [[3.792, 8.636, 7.823], [7.759, 6.128, 6.09], [9.799, 1.175, 9.654], [7.569, 9.076, 11.212], [10.44, 8.786, 9.062], [1.651, 10.179, 10.915], [2.529, 9.743, 5.894], [4.205, 4.987, 10.008], [0.84, 8.974, 7.697], [9.641, 7.375, 9.132], [9.82, 1.981, 8.226], [0.315, 0.647, 6.206], [0.624, 0.94, 10.6], [5.934, 2.507, 5.8], [5.158, 8.145, 8.564], [5.27, 1.455, 12.085], [7.48, 4.186, 11.939], [3.147, 1.341, 9.184], [4.184, 0.604, 12.972], [5.305, 6.587, 8.182], [6.406, 3.795, 16.489], [7.894, 6.068, 7.701], [3.525, 3.794, 10.895], [7.062, 10.428, 5.754], [2.651, 4.598, 11.976], [6.581, 5.103, 5.642], [7.075, 1.338, 7.952], [5.059, 8.904, 5.517], [7.426, 7.683, 5.681], [5.264, 8.289, 10.152], [1.088, 8.858, 10.2], [5.876, 0.861, 10.658], [7.969, 3.553, 10.469], [0.003, 4.905, 6.229], [1.467, 10.311, 6.979], [2.9, 5.617, 6.023], [6.392, 8.9, 7.822], [5.436, 4.038, 6.107], [4.585, 2.884, 11.713], [8.826, 5.844, 13.163], [6.614, 3.125, 9.703], [0.161, 3.307, 6.076], [8.515, 2.015, 5.903], [1.65, 1.311, 13.823], [10.698, 0.697, 16.174], [8.86, 2.188, 10.556], [2.79, 2.804, 9.816], [7.261, 1.56, 14.442], [6.074, 1.649, 9.216], [7.073, 1.446, 6.333], [10.377, 5.223, 7.828], [4.625, 1.343, 8.531], [3.629, 8.592, 6.187], [8.765, 4.816, 9.837], [6.535, 8.962, 6.183], [9.963, 1.967, 6.606], [4.356, 5.309, 8.447], [2.808, 9.694, 14.92], [9.2, 5.596, 5.508], [2.743, 0.134, 13.589], [3.076, 0.208, 10.339], [6.287, 8.075, 11.363], [9.449, 10.103, 9.249], [1.372, 5.433, 5.555], [4.016, 4.548, 5.436], [2.956, 5.472, 7.649], [5.168, 4.098, 7.723], [2.117, 0.875, 8.052], [6.512, 2.607, 15.42], [3.246, 7.139, 5.615], [9.157, 5.873, 8.681], [6.575, 1.685, 12.982], [4.684, 7.276, 24.367], [8.146, 8.716, 20.746], [1.187, 10.09, 24.322], [4.49, 2.439, 18.888], [7.82, 3.73, 20.584], [1.186, 3.47, 22.832], [4.687, 8.722, 22.845], [5.042, 8.87, 15.869], [6.438, 4.885, 22.351], [2.972, 5.37, 20.314], [7.716, 4.7, 16.443], [4.949, 1.015, 17.306], [4.686, 3.469, 22.834], [9.526, 6.441, 18.606], [3.907, 4.579, 18.67], [6.438, 10.135, 22.361], [1.186, 4.836, 24.307], [8.184, 10.089, 24.322], [8.188, 4.837, 24.307], [2.936, 4.884, 22.351], [1.529, 3.689, 20.448], [10.25, 9.084, 14.595], [2.904, 9.922, 20.07], [8.184, 2.032, 24.363], [4.644, 6.311, 20.73], [8.184, 7.276, 24.366], [4.773, 3.563, 20.667], [6.435, 6.132, 23.937], [10.34, 0.566, 14.198], [4.684, 2.03, 24.365], [1.186, 8.724, 22.848], [0.748, 6.566, 17.817], [8.017, 6.421, 17.329], [2.937, 2.355, 22.55], [9.936, 7.609, 22.556], [8.186, 8.723, 22.846], [9.935, 10.136, 22.366], [6.56, 9.926, 20.215], [6.435, 7.609, 22.554], [2.935, 10.136, 22.363], [9.935, 6.13, 23.937], [9.934, 0.888, 23.946], [2.936, 6.131, 23.937], [1.178, 8.352, 16.839], [7.821, 2.367, 19.233], [1.186, 2.032, 24.362], [1.254, 2.669, 18.84], [6.435, 0.884, 23.944], [9.526, 9.29, 18.268], [9.863, 9.641, 20.254], [2.856, 2.684, 17.486], [0.598, 0.646, 19.136], [1.832, 6.686, 19.46], [6.516, 9.23, 18.312], [8.495, 0.653, 20.035], [9.935, 2.357, 22.552], [4.69, 10.088, 24.319], [1.254, 4.575, 17.662], [4.687, 4.835, 24.308], [3.005, 1.367, 19.722], [7.112, 7.42, 15.819], [6.041, 1.313, 19.733], [2.705, 5.652, 13.628], [9.937, 4.884, 22.35], [6.434, 2.356, 22.551], [8.185, 3.471, 22.833], [2.936, 7.61, 22.555], [4.686, 9.248, 20.649], [6.11, 5.113, 20.286], [2.936, 0.886, 23.945], [6.722, 6.102, 18.721], [1.186, 7.276, 24.366], [2.458, 4.369, 15.017], [2.952, 8.52, 16.493], [9.77, 8.065, 12.094], [5.831, 7.685, 14.492], [1.098, 6.706, 13.731], [1.94, 9.76, 12.442], [3.096, 4.554, 16.809], [7.822, 0.895, 17.366], [9.814, 6.594, 15.92], [7.005, 6.567, 11.388], [6.33, 3.275, 18.072], [4.135, 6.832, 14.413], [6.911, 0.068, 15.021], [6.369, 5.792, 13.628], [8.844, 1.84, 14.413], [5.496, 8.387, 12.714], [8.638, 9.018, 12.364], [1.232, 9.016, 20.711], [4.942, 4.447, 16.238], [9.7, 2.513, 18.342], [7.452, 5.606, 12.578], [7.925, 8.334, 13.599], [9.888, 7.312, 14.2], [9.7, 0.554, 17.678], [3.289, 9.315, 18.126], [6.17, 10.299, 16.819], [9.099, 10.442, 12.582], [2.974, 6.551, 16.801]]}, "run_times": ["melt and quench of 2 cells with the learned potential PET-MAD, 64 runs (172 atoms): 3,131 to 8,071 s each on 4 vCPUs (AMD EPYC).", "r²SCAN relaxation, 128 runs (172 atoms): 114 to 1,486 s each on 16 vCPUs (AMD EPYC, Intel Xeon).", "HSE06 single point, 4 runs (172 atoms): 612 to 1,026 s each on 16 vCPUs (AMD EPYC, Intel Xeon)."]}